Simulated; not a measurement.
{"material": "amorphous W₆₂Ni₁₄Nb₁₃Mo₁₁", "nominal_atomic_percent": {"Mo": 11.0, "Nb": 13.0, "Ni": 14.0, "W": 62.0}, "how_its_cells_were_made": "The learned potential PET-MAD-S 1.6 cooled 6 melts of about 100 atoms (starting temperature 2700 to 3200 K) at 21 to 68 K/ps, with its pressure corrected to DFT's, to 45% of their starting temperature, and then to 300 K in a few ps. VASP, in r²SCAN at one k-point, without spin, then relaxed each glass's atoms and volume at 0 K. So fast a quench leaves more disorder than a real glass has, and the composition may really crystallise or unmix.", "cell": "Number 4 of 5. One cell's values scatter about the glass's.", "atoms_in_the_cell": {"Mo": 11, "Nb": 12, "Ni": 14, "W": 61}, "structure": {"method": "A learned potential's quench, relaxed in r²SCAN by VASP.", "cubic_cell_side_angstrom": 11.57, "positions_angstrom": {"Mo": [[10.82, 4.79, 7.9], [9.68, 7.1, 6.84], [11.54, 1.95, 8.53], [10.22, 2.75, 5.92], [4.36, 9.9, 3.78], [4.38, 0.18, 1.87], [11.47, 10.5, 9.02], [9.49, 8.18, 4.47], [10.65, 5.25, 5.1], [0.34, 1.62, 4.38], [6.49, 2.43, 2.03]], "Nb": [[4.17, 8.65, 6.42], [3.84, 5.91, 2.04], [1.14, 7.48, 8.57], [8.72, 5.36, 9.29], [3.2, 9.04, 9.87], [4.17, 1.8, 11.52], [6.86, 0.09, 3.35], [5.19, 6.28, 5.49], [2.33, 0.18, 3.7], [0.71, 8.77, 11.24], [10.66, 8.6, 1.98], [9.89, 6.74, 0.09]], "Ni": [[7.85, 7.76, 10.0], [10.39, 7.77, 9.45], [5.22, 1.65, 6.71], [5.41, 7.61, 2.83], [4.63, 10.79, 11.01], [2.16, 9.75, 7.64], [5.94, 10.94, 5.74], [1.95, 9.48, 5.22], [6.97, 6.49, 7.58], [10.61, 3.18, 3.02], [7.46, 5.92, 0.13], [5.47, 8.11, 8.99], [4.97, 1.19, 4.27], [3.34, 4.85, 4.43]], "W": [[3.58, 11.39, 6.1], [9.3, 9.87, 11.23], [2.52, 4.32, 0.46], [3.98, 6.36, 8.12], [10.0, 5.82, 2.73], [6.23, 9.64, 1.44], [1.22, 4.72, 3.32], [6.03, 5.76, 9.75], [8.26, 4.56, 6.5], [4.27, 3.74, 9.71], [2.96, 2.34, 5.09], [10.13, 3.19, 10.43], [1.87, 4.56, 8.77], [0.38, 7.5, 4.25], [2.16, 11.24, 0.48], [7.76, 6.31, 4.58], [7.32, 0.07, 7.69], [3.51, 8.67, 1.19], [11.3, 11.45, 1.98], [6.88, 8.87, 7.17], [8.55, 10.4, 5.54], [5.36, 4.44, 0.49], [9.39, 0.98, 3.89], [11.48, 4.12, 0.94], [11.15, 10.42, 4.4], [7.94, 7.65, 1.94], [8.76, 10.19, 2.53], [9.12, 1.47, 1.19], [7.2, 2.97, 10.74], [8.64, 2.57, 8.23], [5.59, 7.61, 0.03], [2.3, 0.06, 9.42], [11.35, 0.54, 11.09], [1.54, 9.44, 2.63], [1.1, 3.63, 6.31], [4.0, 3.07, 2.61], [3.06, 6.54, 10.74], [1.14, 6.73, 1.54], [8.97, 0.53, 9.83], [9.1, 9.55, 8.36], [5.82, 1.26, 9.4], [6.56, 5.26, 2.6], [1.43, 2.59, 10.55], [1.09, 0.32, 6.58], [2.96, 7.47, 3.92], [7.55, 1.75, 5.71], [11.43, 9.13, 6.67], [6.19, 3.89, 7.9], [1.88, 6.3, 6.23], [0.35, 5.68, 10.45], [3.81, 4.12, 6.78], [1.57, 2.03, 1.82], [4.82, 10.71, 8.26], [8.72, 4.1, 1.02], [3.0, 1.99, 8.04], [10.05, 0.32, 6.98], [8.37, 3.63, 3.86], [5.79, 3.71, 4.92], [6.79, 8.93, 4.35], [6.85, 0.42, 0.31], [6.83, 10.07, 9.98]]}}, "density": {"method": "The volume that VASP's r²SCAN gave after the learned potential's quench.", "known_error": "Against 31 measured amorphous metals it was 3% high on average, and its root-mean-square error in a change was 9%.", "g_per_cm3": 15.2}, "resistivity": {"method": "Calculated by the Kubo–Greenwood formula, in r²SCAN without spin, by our plane-wave PAW DFT code, at 500 eV on a shifted 3×3×3 mesh. The formula's delta function is broadened to a half-width of 0.1 eV at 1/e of its height. The conductivity is averaged over the axes. The structure is VASP's relaxed one, with no thermal motion, so the temperature enters only by the Fermi function. Spin–orbit coupling, localisation beyond the cell, and a real sample's impurities, voids and surfaces are left out.", "known_error": "It narrowly missed our bar on 93 measured amorphous metals with under 40% of Mn, Fe and Co. It was about 10% low on average, and the root-mean-square error of the logarithm was 26% (32% among films), against 53% for one constant. By a split made afterwards, the 71 that are based on transition metals give 21% against 28%, with 83% of clearly different pairs in the right order, where our bar is 85%. All ten that measure over 300 µΩ cm came out at 0.4 to 0.7 of that. Only one of the 93 held nitrogen, and none was a boride or phosphide of an early transition metal.", "cautions": ["Some of these results are doubtful; see the notes after them."], "at_300_k_microohm_cm": 135.0, "at_other_broadenings_microohm_cm": {"0.05 eV": 144.0, "0.2 eV": 128.0, "0.4 eV": 121.0}, "notes_on_the_results": {"cautions": ["In this cell, the program found no broadening at which the conductivity is level at 300 K.", "Among the checked alloys that were calculated at 100 to 200 µΩ cm, one constant did as well as this method (22%), so a small difference from another such alloy may not be real."]}}, "density_of_states": {"method": "Our sums over the same levels, in r²SCAN without spin, by our plane-wave PAW DFT code, each broadened by exp(−x²/s²) with s = 0.15 eV, and counting both spins.", "known_error": "It wasn't checked against measurements. A measured Sommerfeld coefficient is larger than the bare one, by the electrons' coupling to vibrations and spins.", "at_the_fermi_level_per_ev_and_atom": 0.75}, "run_times": ["r²SCAN ground state and Kubo–Greenwood sums in our DFT code (98 atoms): 325 s on 16 vCPUs (AMD EPYC)."]}